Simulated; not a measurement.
{"formula": "Na3ErCl6", "space_group": "P2_1/c", "property": "infrared spectrum", "method": {"name": "r²SCAN+rVV10, from the harmonic vibrations at Γ and the Born charges, with the response to a field in r²SCAN", "program": "our DFT code", "known_error": "In our tests of r²SCAN on 200 measured infrared and Raman lines of 41 crystals, half of the frequencies were within 1.6% and nine in ten within 7%, soft ones worst, but no intensity was compared with a measurement; none of those tests used our PAW files with 4f in the core."}, "notes": ["By symmetry, the optical modes are 12Ag + 12Bg, seen in Raman spectra alone; and 17Au + 16Bu, seen in infrared spectra alone.", "Only a few kinds of bond are examined in naming a mode's motion, so it may also stretch others.", "The lines are at their harmonic, transverse frequencies. Stability away from Γ wasn't calculated. Intensities are areas, averaged over directions and for a mole of the formula as it's written. A relative one has the largest as 100, and is null where symmetry forbids the line. Brackets give the direction of the field that is absorbed. Only the main shares of the kinetic energy are given.", "The remaining notes are on the crystal's structure and ground state.", "Only estimates put some other structures of this formula higher, so one may still be lower. They rest partly on a stored DFT result in VASP's r²SCAN+rVV10, shifted by a fit to the scale of our DFT code's r²SCAN+rVV10, and partly on a structure that a learned potential relaxed, and DFT didn't.", "Er is calculated as trivalent, with its 4f electrons held in the core, so their moment and levels are left out. Its PAW file is pslibrary's, regenerated with an added f projector that was set by agreement with VASP.", "The gap in r²SCAN+rVV10 is usually too narrow, but the 4f levels that are left out, above all Pr's and Tb's, can really lie inside a wide gap, and make the real one narrower still."], "caution": "Some of these results are doubtful; see the notes after them.", "structure": {"cell": {"a": 6.677, "b": 7.204, "c": 11.895, "beta": 123}, "sites": [["Na", "2a", 0, 0, 0], ["Na", "4e", 0.2083, 0.0887, 0.7428], ["Er", "2d", 0.5, 0, 0.5], ["Cl", "4e", 0.114, 0.1796, 0.4317], ["Cl", "4e", 0.254, 0.6934, 0.4217], ["Cl", "4e", 0.4051, 0.0604, 0.2589]], "relaxed_in": "r²SCAN+rVV10", "starting_structure": "a measured one from the Crystallography Open Database"}, "values": {"infrared_active_lines": 33, "strongest_line_cm-1": 233, "its_intensity_km_per_mol": 156, "total_intensity_km_per_mol": 1482, "highest_polar_longitudinal_frequency_cm-1": 301, "lines": [{"frequency_cm-1": 25, "symmetry": "Bu (⊥ b)", "relative_intensity": 34, "raman_active": false, "kinetic_energy": "Cl 58%, Er 26%, Na 16%", "motion": "shifts ErCl₆ groups"}, {"frequency_cm-1": 33, "symmetry": "Au (∥ b)", "relative_intensity": 1, "raman_active": false, "kinetic_energy": "Cl 55%, Er 36%", "motion": "shifts ErCl₆ groups"}, {"frequency_cm-1": 55, "symmetry": "Ag", "relative_intensity": null, "raman_active": true, "kinetic_energy": "Cl 68%, Na 32%", "motion": "turns ErCl₆ groups"}, {"frequency_cm-1": 60, "symmetry": "Bg", "relative_intensity": null, "raman_active": true, "kinetic_energy": "Cl 86%", "motion": "turns ErCl₆ groups"}, {"frequency_cm-1": 61, "symmetry": "Au (∥ b)", "relative_intensity": 0, "raman_active": false, "kinetic_energy": "Er 53%, Cl 32%", "motion": "shifts ErCl₆ groups"}, {"frequency_cm-1": 66, "symmetry": "Au (∥ b)", "relative_intensity": 1, "raman_active": false, "kinetic_energy": "Cl 54%, Er 27%, Na 20%", "motion": "bends ErCl₆ groups"}, {"frequency_cm-1": 66, "symmetry": "Bu (⊥ b)", "relative_intensity": 24, "raman_active": false, "kinetic_energy": "Er 37%, Cl 34%, Na 29%"}, {"frequency_cm-1": 75, "symmetry": "Ag", "relative_intensity": null, "raman_active": true, "kinetic_energy": "Cl 92%", "motion": "turns ErCl₆ groups"}, {"frequency_cm-1": 75, "symmetry": "Au (∥ b)", "relative_intensity": 13, "raman_active": false, "kinetic_energy": "Cl 65%, Na 24%", "motion": "bends ErCl₆ groups"}, {"frequency_cm-1": 84, "symmetry": "Bu (⊥ b)", "relative_intensity": 0, "raman_active": false, "kinetic_energy": "Cl 42%, Na 39%, Er 20%", "motion": "bends ErCl₆ groups"}, {"frequency_cm-1": 86, "symmetry": "Bg", "relative_intensity": null, "raman_active": true, "kinetic_energy": "Cl 72%, Na 28%", "motion": "turns ErCl₆ groups"}, {"frequency_cm-1": 89, "symmetry": "Ag", "relative_intensity": null, "raman_active": true, "kinetic_energy": "Na 67%, Cl 33%"}, {"frequency_cm-1": 91, "symmetry": "Au (∥ b)", "relative_intensity": 2, "raman_active": false, "kinetic_energy": "Na 51%, Cl 44%"}, {"frequency_cm-1": 94, "symmetry": "Bu (⊥ b)", "relative_intensity": 44, "raman_active": false, "kinetic_energy": "Cl 67%, Na 29%", "motion": "bends ErCl₆ groups"}, {"frequency_cm-1": 95, "symmetry": "Au (∥ b)", "relative_intensity": 1, "raman_active": false, "kinetic_energy": "Cl 55%, Na 35%", "motion": "bends ErCl₆ groups"}, {"frequency_cm-1": 96, "symmetry": "Bg", "relative_intensity": null, "raman_active": true, "kinetic_energy": "Cl 79%, Na 21%", "motion": "turns ErCl₆ groups"}, {"frequency_cm-1": 99, "symmetry": "Bu (⊥ b)", "relative_intensity": 40, "raman_active": false, "kinetic_energy": "Cl 57%, Na 27%, Er 16%", "motion": "bends ErCl₆ groups"}, {"frequency_cm-1": 103, "symmetry": "Ag", "relative_intensity": null, "raman_active": true, "kinetic_energy": "Cl 80%, Na 20%", "motion": "turns ErCl₆ groups"}, {"frequency_cm-1": 106, "symmetry": "Bu (⊥ b)", "relative_intensity": 10, "raman_active": false, "kinetic_energy": "Cl 44%, Na 30%, Er 26%", "motion": "bends ErCl₆ groups"}, {"frequency_cm-1": 107, "symmetry": "Au (∥ b)", "relative_intensity": 0, "raman_active": false, "kinetic_energy": "Cl 48%, Er 27%, Na 26%", "motion": "bends ErCl₆ groups"}, {"frequency_cm-1": 110, "symmetry": "Bg", "relative_intensity": null, "raman_active": true, "kinetic_energy": "Cl 62%, Na 38%"}, {"frequency_cm-1": 110, "symmetry": "Au (∥ b)", "relative_intensity": 3, "raman_active": false, "kinetic_energy": "Cl 56%, Na 42%"}, {"frequency_cm-1": 118, "symmetry": "Ag", "relative_intensity": null, "raman_active": true, "kinetic_energy": "Cl 59%, Na 41%"}, {"frequency_cm-1": 123, "symmetry": "Bu (⊥ b)", "relative_intensity": 19, "raman_active": false, "kinetic_energy": "Cl 51%, Na 33%, Er 16%", "motion": "bends ErCl₆ groups"}, {"frequency_cm-1": 127, "symmetry": "Au (∥ b)", "relative_intensity": 0, "raman_active": false, "kinetic_energy": "Cl 54%, Na 37%", "motion": "bends ErCl₆ groups"}, {"frequency_cm-1": 127, "symmetry": "Bg", "relative_intensity": null, "raman_active": true, "kinetic_energy": "Cl 61%, Na 39%"}, {"frequency_cm-1": 130, "symmetry": "Bu (⊥ b)", "relative_intensity": 66, "raman_active": false, "kinetic_energy": "Na 50%, Cl 46%"}, {"frequency_cm-1": 138, "symmetry": "Ag", "relative_intensity": null, "raman_active": true, "kinetic_energy": "Na 58%, Cl 42%"}, {"frequency_cm-1": 143, "symmetry": "Bg", "relative_intensity": null, "raman_active": true, "kinetic_energy": "Na 56%, Cl 44%"}, {"frequency_cm-1": 151, "symmetry": "Ag", "relative_intensity": null, "raman_active": true, "kinetic_energy": "Cl 93%", "motion": "bends ErCl₆ groups"}, {"frequency_cm-1": 153, "symmetry": "Bu (⊥ b)", "relative_intensity": 7, "raman_active": false, "kinetic_energy": "Na 65%, Cl 27%"}, {"frequency_cm-1": 154, "symmetry": "Au (∥ b)", "relative_intensity": 54, "raman_active": false, "kinetic_energy": "Cl 58%, Na 37%"}, {"frequency_cm-1": 156, "symmetry": "Au (∥ b)", "relative_intensity": 15, "raman_active": false, "kinetic_energy": "Na 69%, Cl 28%"}, {"frequency_cm-1": 158, "symmetry": "Bg", "relative_intensity": null, "raman_active": true, "kinetic_energy": "Cl 64%, Na 36%"}, {"frequency_cm-1": 163, "symmetry": "Ag", "relative_intensity": null, "raman_active": true, "kinetic_energy": "Cl 90%", "motion": "bends ErCl₆ groups"}, {"frequency_cm-1": 165, "symmetry": "Bg", "relative_intensity": null, "raman_active": true, "kinetic_energy": "Cl 88%", "motion": "bends ErCl₆ groups"}, {"frequency_cm-1": 167, "symmetry": "Bu (⊥ b)", "relative_intensity": 29, "raman_active": false, "kinetic_energy": "Cl 78%, Na 20%", "motion": "bends ErCl₆ groups"}, {"frequency_cm-1": 180, "symmetry": "Ag", "relative_intensity": null, "raman_active": true, "kinetic_energy": "Na 56%, Cl 44%"}, {"frequency_cm-1": 185, "symmetry": "Bu (⊥ b)", "relative_intensity": 70, "raman_active": false, "kinetic_energy": "Na 65%, Cl 34%"}, {"frequency_cm-1": 186, "symmetry": "Au (∥ b)", "relative_intensity": 56, "raman_active": false, "kinetic_energy": "Na 70%, Cl 28%"}, {"frequency_cm-1": 190, "symmetry": "Bg", "relative_intensity": null, "raman_active": true, "kinetic_energy": "Cl 51%, Na 49%"}, {"frequency_cm-1": 198, "symmetry": "Bu (⊥ b)", "relative_intensity": 49, "raman_active": false, "kinetic_energy": "Na 71%, Cl 18%"}, {"frequency_cm-1": 201, "symmetry": "Au (∥ b)", "relative_intensity": 1, "raman_active": false, "kinetic_energy": "Na 70%, Cl 21%"}, {"frequency_cm-1": 212, "symmetry": "Bu (⊥ b)", "relative_intensity": 12, "raman_active": false, "kinetic_energy": "Na 75%, Cl 17%"}, {"frequency_cm-1": 216, "symmetry": "Au (∥ b)", "relative_intensity": 3, "raman_active": false, "kinetic_energy": "Na 63%, Cl 28%"}, {"frequency_cm-1": 224, "symmetry": "Ag", "relative_intensity": null, "raman_active": true, "kinetic_energy": "Cl 100%", "motion": "stretches Er–Cl antisymmetrically"}, {"frequency_cm-1": 233, "symmetry": "Bu (⊥ b)", "relative_intensity": 100, "raman_active": false, "kinetic_energy": "Cl 77%, Er 17%", "motion": "stretches Er–Cl antisymmetrically"}, {"frequency_cm-1": 234, "symmetry": "Ag", "relative_intensity": null, "raman_active": true, "kinetic_energy": "Cl 99%", "motion": "stretches Er–Cl antisymmetrically"}, {"frequency_cm-1": 236, "symmetry": "Bg", "relative_intensity": null, "raman_active": true, "kinetic_energy": "Cl 100%", "motion": "stretches Er–Cl antisymmetrically"}, {"frequency_cm-1": 241, "symmetry": "Au (∥ b)", "relative_intensity": 69, "raman_active": false, "kinetic_energy": "Cl 76%, Er 18%", "motion": "stretches Er–Cl antisymmetrically"}, {"frequency_cm-1": 244, "symmetry": "Bu (⊥ b)", "relative_intensity": 37, "raman_active": false, "kinetic_energy": "Cl 79%, Er 17%", "motion": "stretches Er–Cl antisymmetrically"}, {"frequency_cm-1": 245, "symmetry": "Au (∥ b)", "relative_intensity": 88, "raman_active": false, "kinetic_energy": "Cl 74%, Er 20%", "motion": "stretches Er–Cl antisymmetrically"}, {"frequency_cm-1": 247, "symmetry": "Bg", "relative_intensity": null, "raman_active": true, "kinetic_energy": "Cl 95%", "motion": "stretches Er–Cl antisymmetrically"}, {"frequency_cm-1": 261, "symmetry": "Bu (⊥ b)", "relative_intensity": 80, "raman_active": false, "kinetic_energy": "Cl 76%", "motion": "stretches Er–Cl antisymmetrically"}, {"frequency_cm-1": 262, "symmetry": "Au (∥ b)", "relative_intensity": 16, "raman_active": false, "kinetic_energy": "Cl 78%, Er 16%", "motion": "stretches Er–Cl antisymmetrically"}, {"frequency_cm-1": 281, "symmetry": "Bg", "relative_intensity": null, "raman_active": true, "kinetic_energy": "Cl 99%", "motion": "stretches Er–Cl symmetrically"}, {"frequency_cm-1": 281, "symmetry": "Ag", "relative_intensity": null, "raman_active": true, "kinetic_energy": "Cl 100%", "motion": "stretches Er–Cl symmetrically"}]}, "ground_state": {"method": "r²SCAN+rVV10", "program": "our DFT code", "energy_above_hull_meV_per_atom": 0, "magnetic_order_without_4f_moments": "none"}, "notes_on_the_results": {"notes": ["The second strongest line, at 245 cm⁻¹, is 88% as strong as the strongest, so a small error could make them change places.", "The Born charges, as means over directions and each element's atoms, are 1.16 for Na, 3.44 for Er and −1.15 for Cl. A line's dipole needn't follow from the mean Born charges, since their principal values run from −1.86 to −0.75 for Cl.", "The polar mode at 25 cm⁻¹ is so soft that a small error in the forces would move it far."]}, "run_times": {"this_property": ["Our DFT code, r²SCAN+rVV10 finite-difference Γ-point phonons with their ground state (20 atoms, 24 k-points): 92 min on 16 vCPUs (Intel Xeon).", "Our DFT code, r²SCAN DFPT permittivity and Born charges with their ground state (20 atoms, 24 k-points, 96-point k-mesh for the field's response in a reduced basis): 2.1 min on 16 vCPUs (AMD EPYC).", "Together these used 25 vCPU-hours."]}}